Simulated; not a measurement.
{"formula": "La5GaSe8", "space_group": "I-4", "property": "dielectric response", "method": {"name": "r²SCAN perturbation theory for the field, and r²SCAN+rVV10 finite displacements for the vibrations, at 0 K", "program": "dft", "known_error": "In our tests against measurements, in r²SCAN, electronic permittivities of main-group and closed-shell compounds were typically 4% too high (65 crystals), and static ones from 20 to 40 were 16% off (20, mostly measured at room temperature)."}, "notes": ["In our tests on crystals that have gaps under 1.5 eV and no Pb or Bi, the electronic permittivity was up to 40% off.", "The indices and the reflectance, at normal incidence, hold well below the gap and above the vibrations, and the polarisability is by Clausius and Mossotti's relation. A single permittivity is a mean over directions, and the single index and the reflectance follow from the mean electronic permittivity. The principal indices are listed lowest first, and the birefringence is their spread.", "Tensors have x along a and y in the plane of a and b, and a Born tensor is that of the atom at its site's listed position, with a row for each direction of the field. An element's sites are numbered in the structure's order.", "The listed frequencies are harmonic, at Γ and transverse, with each degenerate set given once. Stability away from Γ wasn't calculated.", "The static permittivity is for a cell that keeps its shape, so it leaves out any part from a piezoelectric strain.", "The remaining notes are on the crystal's structure and ground state.", "The gap in r²SCAN+rVV10 is typically 20 to 30% too narrow, by our tests."], "values": {"static_permittivity": 29.9, "electronic_permittivity": 9.03, "ionic_permittivity": 20.9, "refractive_index": 3.0, "principal_refractive_indices": [2.97, 3.021, 3.021], "birefringence": 0.051, "reflectance_below_the_gap": 0.251, "electronic_polarisability_Å3_per_formula_unit": 64.7, "static_permittivity_tensor": [[32.1, 0, 0], [0, 32.1, 0], [0, 0, 25.6]], "electronic_permittivity_tensor": [[9.13, 0, 0], [0, 9.13, 0], [0, 0, 8.82]], "born_charges_e": [{"site": "La1", "mean": 4.26, "tensor": [[4.19, -0.03, 0], [0.03, 4.19, 0], [0, 0, 4.41]]}, {"site": "La2", "mean": 4.19, "tensor": [[4.16, 0.17, -0.06], [0.11, 4.17, 0.09], [-0.03, 0.08, 4.24]]}, {"site": "Ga", "mean": 2.52, "tensor": [[2.69, 0.09, 0], [-0.09, 2.69, 0], [0, 0, 2.17]]}, {"site": "Se1", "mean": -2.97, "tensor": [[-3.02, 0.18, 0.22], [0.23, -2.79, -0.27], [0.21, -0.2, -3.1]]}, {"site": "Se2", "mean": -2.92, "tensor": [[-3.03, -0.24, -0.22], [-0.19, -2.94, -0.07], [-0.32, -0.04, -2.79]]}], "infrared_active_frequencies_cm-1": [45, 52, 77, 80, 83, 90, 101, 107, 108, 118, 127, 138, 138, 145, 145, 149, 153, 155, 172, 174], "permittivity_that_each_adds": [1.78, 6.92, 0.79, 0.02, 0.77, 0.22, 0.05, 1.31, 0.05, 1.56, 3.29, 1.13, 0.11, 0.56, 0.19, 1.62, 0.03, 0.42, 0.06, 0.02], "other_optical_frequencies_cm-1": [72, 82, 105, 113, 121, 145, 157, 159, 172], "highest_polar_longitudinal_frequency_cm-1": 208}, "structure": {"cell": {"a": 9.078, "c": 9.039}, "sites": [["La", "2a", 0, 0, 0], ["La", "8g", 0.1309, 0.2482, 0.6206], ["Ga", "2c", 0, 0.5, 0.25], ["Se", "8g", 0.0747, 0.1718, 0.2983], ["Se", "8g", 0.0754, 0.321, 0.9409]], "relaxed_in": "r²SCAN+rVV10", "starting_structure": "a calculated one from the Alexandria database"}, "ground_state": {"method": "r²SCAN+rVV10", "program": "dft", "energy_above_hull_meV_per_atom": 37, "magnetic_order": "none"}, "notes_on_the_results": {"notes": ["Of the 20.9 that the ions add to the mean permittivity, 6.92 comes from the vibration at 52 cm⁻¹ (kinetic energy 68% Ga, 18% Se and 15% La), 3.29 from that at 127 cm⁻¹ (55% Se and 44% La) and 1.78 from that at 45 cm⁻¹ (83% Ga and 12% La). The polar vibrations' mean frequency, weighted by what each adds and taken over inverse squares, is 70 cm⁻¹.", "The lowest optical vibration's kinetic energy is 83% Ga and 12% La, and the highest one's 99% Se."]}, "run_times": {"this_property": ["r²SCAN+rVV10 finite-difference Γ-point phonons with their ground state (14 atoms, 45 k-points): 86 s on 16 vCPUs (AMD EPYC).", "r²SCAN DFPT permittivity and Born charges with their ground state (14 atoms, 45 k-points, further k-points of its own for the field's response): 50 s on 16 vCPUs (Intel Xeon).", "Together these used 36 vCPU-minutes."]}}